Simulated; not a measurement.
{"formula": "Ba3S4I2", "space_group": "C2/c", "property": "point defect", "of": {"defect": "Se on I's site"}, "method": {"name": "HSE06 supercell at one k-point, with the atoms held where r²SCAN+rVV10 left them after a search in PBEsol, and corrected for its size", "program": "VASP 6.6.1, with our DFT code for the band gap and the permittivities, and pydefect 0.10.1 for the correction", "known_error": "Only two deep acceptors' levels were checked, which were 0.06 and 0.13 eV deeper than measured; it binds localised holes less deeply than our study in r²SCAN, by up to 2 eV in the widest gaps."}, "notes": ["Charges from +1 to −1 were calculated, in a supercell of 54 atoms whose images lie 10.1 Å apart. There, at one mean-value k-point, away from Γ, VASP relaxed eleven defect structures with PBEsol, and then, with r²SCAN+rVV10, the best at each charge that the defect held. A relaxation stops, often at its first step in the second functional, once it is predicted to gain under 4 meV more in the first or 8 meV in the second, and that gain is counted. One that runs out of steps may have up to 50 meV left. The size correction (after Kumagai and Oba) uses a static permittivity of 8.4 to 9.7 by axis.", "VASP then ran HSE06 on four of the defect's structures and on the perfect cell, with the atoms held. Those are the states that were stable in r²SCAN or might become so, and the hybrid hasn't tested any other charge. The valence-band top is the perfect cell's highest level, moved by r²SCAN's step from its k-point to the true top, and the gap of 3.3 eV is HSE06's by our DFT code. These values leave out spin–orbit coupling, which hardly changes the ground state's gap.", "Only the nearest neighbours are listed, so longer bonds may be left out.", "The remaining notes are on the crystal's structure and ground state.", "The gap in r²SCAN+rVV10 is typically 20 to 30% too narrow, by our tests."], "caution": "Some of these results are doubtful; see the notes after them.", "values": {"host_band_gap_eV": 3.25, "stable_charges": [1, -1], "transition_levels": [{"charges": "+1/-1", "above_valence_band_eV": 0.89, "below_conduction_band_eV": 2.36}]}, "structure": {"cell": {"a": 14.568, "b": 10.126, "c": 8.216, "beta": 101.91}, "sites": [["Ba", "4e", 0, 0.1776, 0.25], ["Ba", "8f", 0.1725, 0.4114, 0.7408], ["S", "8f", 0.0335, 0.4078, 0.9959], ["S", "8f", 0.2014, 0.2901, 0.4001], ["I", "8f", 0.1328, 0.0983, 0.9239]], "relaxed_in": "r²SCAN+rVV10", "starting_structure": "a calculated one from the Open Quantum Materials Database"}, "ground_state": {"method": "r²SCAN+rVV10", "program": "our DFT code", "energy_above_hull_meV_per_atom": 0, "magnetic_order": "none"}, "notes_on_the_results": {"notes": ["As the Fermi level rises through the gap, the defect's charge goes from +1 to −1. (+1/−1) lies 0.89 eV above the valence-band top and 2.36 eV below the conduction-band bottom. It takes more than one electron at once (negative U), and there the charge 0 lies 0.28 eV higher.", "Counting from the valence-band top, the study from r²SCAN+rVV10's energies, in the same gap, has (+1/0) at 0.73 eV; (0/−1) at 0.85 eV. That study's energy at a charge of 0 isn't plain r²SCAN's, whose self-interaction tends to spread a carrier. The trapped hole's energy is taken from its orbital, as calculated in the same structure without that carrier.", "At a charge of −1, it has 5 Ba at 3.25 to 3.84 Å and 5 S at 3.56 to 4.25 Å, where I had 5 Ba at 3.52 to 3.88 Å and 5 S at 3.55 to 4.30 Å. At a charge of +1, it has 3 S at 2.26 to 4.18 Å and 3 Ba at 3.27 to 3.67 Å, where I had 5 Ba at 3.52 to 3.88 Å and 5 S at 3.55 to 4.30 Å (of which 2 Ba are now 3.89 to 5.01 Å away and 2 S are now 4.07 to 4.95 Å away), and lies 1.2 Å off the site.", "With self-interaction taken out, the study in r²SCAN traps a hole 0.85 eV from the valence-band top, at a charge of 0. Methods can differ by half an eV or more on such a carrier, even on one structure.", "HSE06 often makes so wide a gap too narrow, by a few tenths of an eV or, in the widest, by over 2 eV, so levels may lie further from one edge or both than is given, and one just inside the true gap may be missed."]}, "run_times": {"this_property": ["Our DFT code, r²SCAN single point (18 atoms, 18 k-points): 14 s on 4 vCPUs (AMD EPYC).", "Our DFT code, r²SCAN single point (18 atoms, 72 k-points): 11 s on 16 vCPUs (AMD EPYC).", "Our DFT code, r²SCAN single point with band energies, 3 runs (18 atoms, 18 k-points): from 10 s (bands at 17 k-points) to 17 s (bands at 68 k-points) on 16 vCPUs (AMD EPYC), summing to 41 s.", "Our DFT code, HSE06 single point with band energies (18 atoms, 18 k-points, bands at 2 k-points): 2.5 min on 32 vCPUs (AMD EPYC).", "Our DFT code, r²SCAN single point with band energies (18 atoms, 36 k-points, bands at 4 k-points): 23 s on 4 vCPUs (AMD EPYC).", "Our DFT code, r²SCAN DFPT Γ-point phonons, permittivity and Born charges with their ground state (18 atoms, 30 k-points, further k-points of its own for the field's response): 71 s on 16 vCPUs (AMD EPYC).", "pydefect, finite-size charge corrections, 27 runs: 2 to 4 s each on 4 vCPUs (AMD EPYC), summing to 78 s.", "Its runs, timed or not, include those on the perfect crystal, and the semilocal search for the defect's structures."]}}